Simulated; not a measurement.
{"formula": "FeRh6Zn5", "space_group": "Immm", "property": "electric field gradients and quadrupole couplings", "method": {"name": "r²SCAN", "program": "dft", "known_error": "In our tests on 74 crystals, none a known magnet or with a U, 83 quadrupole couplings lay typically 10% from the measured ones, but small ones can be far off, and in four salts with nearly degenerate d orbitals Fe's Mössbauer splittings were mostly 1.6 to 3 times too large."}, "notes": ["The gradients are for atoms at rest. Vzz is the tensor's principal value of largest size. A coupling is the size of eQVzz/h, for the isotope's tabulated quadrupole moment Q (Stone, IAEA, INDC(NDS)-0833, 2021). A site's number counts its element's sites in the structure's order.", "The remaining notes are on the crystal's structure and ground state.", "r²SCAN puts the magnetic metals Cr, Fe and Co too low in energy beside many of their compounds, so one that has been made can seem unstable, most of all where that element is among its competing phases.", "r²SCAN can give a metal moments that are too large, or that the real one lacks, and can choose the wrong order."], "caution": "Some of these results are doubtful; see the notes after them.", "structure": {"cell": {"a": 4.22, "b": 5.959, "c": 12.671}, "sites": [["Fe", "2a", 0, 0, 0], ["Rh", "4h", 0, 0.2512, 0.5], ["Rh", "8l", 0, 0.2493, 0.1653], ["Zn", "2d", 0.5, 0, 0.5], ["Zn", "4i", 0, 0, 0.3325], ["Zn", "4j", 0.5, 0, 0.1665]], "relaxed_in": "r²SCAN", "starting_structure": "a calculated one from the Alexandria database"}, "values": {"sites": {"Fe": {"Vzz_1e21_V_per_m2": 0.47, "asymmetry": 0.86}, "Rh1": {"Vzz_1e21_V_per_m2": -2.26, "asymmetry": 0.16}, "Rh2": {"Vzz_1e21_V_per_m2": 1.67, "asymmetry": 0.07}, "Zn1": {"Vzz_1e21_V_per_m2": 0.93, "asymmetry": 0.2, "Vzz_axis": "along a", "isotope": "67Zn", "quadrupole_coupling_size_MHz": 2.74, "highest_NQR_line_MHz": 0.817}, "Zn2": {"Vzz_1e21_V_per_m2": -0.13, "asymmetry": 0.59, "Vzz_axis": "along a", "isotope": "67Zn", "quadrupole_coupling_size_MHz": 0.392, "highest_NQR_line_MHz": 0.111}, "Zn3": {"Vzz_1e21_V_per_m2": -0.43, "asymmetry": 0.27, "Vzz_axis": "along a", "isotope": "67Zn", "quadrupole_coupling_size_MHz": 1.26, "highest_NQR_line_MHz": 0.372}}}, "ground_state": {"method": "r²SCAN", "program": "dft", "energy_above_hull_meV_per_atom": 4, "magnetic_order": "antiferromagnetic"}, "notes_on_the_results": {"notes": ["At Zn2, a coarser mesh of k-points changes the gradient by 29%.", "At Zn3, a coarser mesh of k-points changes the gradient by 10%.", "At Fe, Rh1 and Rh2, a coarser mesh of k-points may change the gradient by up to a quarter, or by 0.04 × 10²¹ V/m² where it is small.", "The gradients are those of the magnetic state, whose order, uneven filling of the orbitals or slight distortion can give a site a gradient or an asymmetry that the structure's symmetry forbids. Where it makes a site's atoms differ, the largest is given. Vzz runs from +1.61 to +1.67 at Rh2. An NQR line leaves out the hyperfine field of that order, which would split it.", "Where the asymmetry is near 1, Vzz's sign and axis say little."]}, "run_times": {"this_property": ["r²SCAN single point with electric field gradients, 2 runs (24 atoms, spin-polarised): 75 s (288 k-points) and 2.0 min (600 k-points) on 16 vCPUs (AMD EPYC)."]}}